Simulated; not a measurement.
{"formula": "K2As2P", "space_group": "Fmmm", "property": "band gap under pressure", "method": {"name": "r²SCAN+rVV10, from cells of slightly less and more volume with the shape and atoms relaxed, at 0 K", "program": "dft", "known_error": "In our tests of r²SCAN on nine mostly stiff crystals without moments, the gap's dE/d ln V was on average 1.0 eV from the measured one and its dE/dP 7 meV per GPa, though a soft crystal's error per GPa can be many times that."}, "caution": "Some of these results are doubtful; see the notes after them.", "structure": {"cell": {"a": 8.456, "b": 9.652, "c": 14.655}, "sites": [["K", "8f", 0.25, 0.25, 0.25], ["K", "8h", 0, 0.2433, 0], ["As", "16n", 0.235, 0, 0.4182], ["P", "8i", 0, 0, 0.3419]], "relaxed_in": "r²SCAN+rVV10", "starting_structure": "a calculated one from the Open Quantum Materials Database"}, "values": {"gap_slope_with_pressure_meV_per_GPa": 10.8, "gap_slope_with_log_volume_eV": -0.19, "least_direct_gap_slope_with_log_volume_eV": -0.31, "hydrostatic_bulk_modulus_GPa": 17.9}, "ground_state": {"method": "r²SCAN+rVV10", "program": "dft", "energy_above_hull_meV_per_atom": 19, "band_gap_eV": 0.66, "magnetic_order": "none"}, "notes_on_the_results": {"notes": ["With 2% less and more volume (steps of 0.02 in ln V), and the shape and atoms relaxed, the pressure changes by +0.37 and −0.34 GPa, which is a bulk modulus of 17.9 GPa. Each 1% of volume changes a by 0.50%, b by 0.13% and c by 0.37%.", "The r²SCAN+rVV10 gap changes by +3 meV when squeezed and by −4 meV when stretched, so dE/d ln V is −0.19 eV and dE/dP is 10.8 meV per GPa.", "The least direct gap changes by +6 meV when squeezed and by −6 meV when stretched, so its dE/d ln V is −0.31 eV and its dE/dP is 17.0 meV per GPa.", "A slope of under 1 eV in the volume is within the method's error, so even its sign is unsure.", "The remaining notes are on the crystal's structure and ground state.", "At its size, the gap in r²SCAN+rVV10 is typically 20 to 40% too narrow, by our tests, and can be under half the real one."]}, "run_times": {"this_property": ["r²SCAN+rVV10 relaxation in a fixed cell, 8 runs (10 atoms, 147 k-points): from 9 s (1 step) to 21 s (4 steps) on 16 vCPUs (Intel Xeon), summing to 1.8 min.", "r²SCAN+rVV10 single point with band energies, 3 runs (10 atoms, 75 k-points, bands at 43 k-points): 7 to 14 s each on 16 vCPUs (Intel Xeon), summing to 30 s.", "Together these used 37 vCPU-minutes."]}}